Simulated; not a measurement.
{"formula": "Ba5LaPt4", "space_group": "C2/m", "property": "optical response and colour of a metal", "method": {"name": "r²SCAN", "program": "dft", "known_error": "In our tests on 21 metals, its reflectance near 633 nm missed the measured one by 4 percentage points in the median, but by 19 to 28 in copper, TiN and AuAl₂, and in an earlier test by 38 in VN."}, "notes": ["The spectrum is that of independent particles, without local fields or spin–orbit coupling. The free electrons' damping isn't calculated, but taken as 0.1 eV. The transitions between bands are smeared by 0.1 eV, and their lifetimes, which would smooth peaks and dips, are left out.", "A reflectance is a flat surface's at normal incidence, and the colour is that of its mirror reflection in daylight. They and ε are means over polarisations. The film is free-standing and has that mean ε, and the sunlight is AM1.5G. The sphere is far smaller than the wavelength, and a value for a range is a mean over photon energy. The dip is the lowest clear local minimum from 390 to 750 nm, and its place is only rough.", "r²SCAN misplaces the f levels of La, so the transitions from or to them are unreliable.", "The lowest plasmon is taken as the first energy at which ε₁ rises through zero with an ε₂ under 2, or under 5 if that zero is sharp. The strongest peak of energy loss can lie far higher."], "structure": {"cell": {"a": 19.511, "b": 4.506, "c": 8.874, "beta": 103.56}, "sites": [["Ba", "2a", 0, 0, 0], ["Ba", "4i", 0.3329, 0, 0.6509], ["Ba", "4i", 0.3412, 0, 0.1836], ["La", "2c", 0, 0, 0.5], ["Pt", "4i", 0.1604, 0, 0.5846], ["Pt", "4i", 0.4977, 0, 0.732]], "relaxed_in": "r²SCAN", "starting_structure": "a calculated one from the Alexandria database"}, "values": {"unscreened_plasma_energy_of_free_electrons_eV": 2.37, "least_unscreened_plasma_energy_over_polarisations_eV": 2.22, "polarisation_of_plasmon_and_onset": "in the direction in which the crystal conducts best", "lowest_plasmon_eV": 6.55, "interband_onset_eV": null, "reflectance_percent": {"450 nm": 29, "550 nm": 27, "633 nm": 40, "650 nm": 41}, "permittivity_at_633_nm": {"ε1": -0.63, "ε2": 8.1}, "dip_in_reflectance": {"wavelength_nm": 520, "reflectance_percent": 25}, "interband_ε2": {"0.5 eV": 39, "0.75 eV": 31, "1 eV": 19, "1.25 eV": 14, "1.5 eV": 11, "2 eV": 7.6, "3 eV": 7.6, "5 eV": 5.6}, "plasmonic_quality_−ε1/ε2_at_633_nm": 0.08, "colour_CIELAB": {"L*": 62, "a*": 13, "b*": 3, "C*": 14}, "sunlight_absorbed_by_an_opaque_piece_percent": 56, "daylight_through_a_10_nm_film_percent": 56, "width_of_hyperbolic_range_eV": 0.0, "absorption_of_a_small_sphere_in_water_um2_per_um3": {"400 to 700 nm": 21, "700 to 1350 nm": 11}, "mean_interband_ε2_from_800_to_2500_nm": 21}, "ground_state": {"method": "r²SCAN", "program": "dft", "energy_above_hull_meV_per_atom": 37, "magnetic_order": "none"}, "notes_on_the_results": {"notes": ["The free electrons' plasma energy is 2.37 eV (2.5 at 28° from a, 2.3 at 14° from c and 2.2 along b). The plasmon is given for light polarised in the direction in which the crystal conducts best. That polarisation's ε₁ first rises through zero at 1.97 eV, but with an ε₂ of 6.7 that is too damped to count as a plasmon. The lowest zero that is sharp, or has little loss, is the plasmon at 6.55 eV.", "Up to 8 eV, the mean ε₂ of the transitions between bands has a local peak of 9.6 at 3.8 eV. For light polarised in the direction in which the crystal conducts best, the ε₂ of the transitions between bands is already over 1 at 0.3 eV, the lowest energy that is looked at, so no onset is given. A clear window, in which it stays under 1 just above the plasmon, is looked for only where the plasmon lies under 5 eV.", "At 633 nm, by axis, ε is −1.4 + 9.0i along b, −0.80 + 7.2i at 22° from a and 0.33 + 8.3i at 36° from c. Depending on the polarisation, the reflectance runs from 37 to 44%, a contrast of 7 points.", "Between 0.5 and 5 eV, a small sphere of it in water absorbs with its most prominent peak at 2.16 eV, where its cross-section for each volume is 28 μm² per μm³ and ε is −0.64 + 5.6i for the polarisation that absorbs most. By 5 eV that cross-section has risen further, to 92. The sphere's plasmon needs ε₁ near −3.5 and a small ε₂.", "From 1.60 eV to 2.20 eV, ε₁ is negative for one polarisation and positive for another, and that is the widest of several such stretches. But to count as hyperbolic it has to be larger in size than ε₂ in both, and no such range is 0.05 eV wide. Within that stretch it comes nearest at 2.09 eV, where ε is −1.4 + 6.7i along b and 1.3 + 5.9i nearly perpendicular to the bc plane."]}, "run_times": {"this_property": ["r²SCAN single point with independent-particle optics (10 atoms, 160 k-points, 80-point k-mesh for the optics, 225 bands, k·p interpolation between the k-points): 61 s on 16 vCPUs (AMD EPYC)."]}}